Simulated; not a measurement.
{"formula": "CdZnSe2", "space_group": "Pmn2_1", "property": "point defect", "of": {"defect": "Al on Zn's site"}, "method": {"name": "HSE06 supercell at one k-point, with the atoms held where r²SCAN+rVV10 left them after a search in PBEsol, and corrected for its size", "program": "VASP 6.6.1, with our DFT code for the band gap and the permittivities, and pydefect 0.10.1 for the correction", "known_error": "Twenty donors' levels were 0.13 eV from measured ones on average, but the eight deeper than 0.1 eV were 0.3 off and the worst 1.2."}, "notes": ["Charges from +1 to −1 were calculated, in a supercell of 48 atoms whose images lie 9.9 Å apart. There, at one mean-value k-point, away from Γ, VASP relaxed eleven defect structures with PBEsol, and then, with r²SCAN+rVV10, the best at each charge that the defect held. A relaxation stops, often at its first step in the second functional, once it is predicted to gain under 4 meV more in the first or 8 meV in the second, and that gain is counted. One that runs out of steps may have up to 50 meV left. The size correction (after Kumagai and Oba) uses a static permittivity of 9.4 to 9.8 by axis.", "Only the nearest neighbours are listed, so longer bonds may be left out.", "A shallow level's depth isn't the hybrid's own, since the model takes its mass and permittivity from the study in r²SCAN.", "The remaining notes are on the crystal's structure and ground state.", "The gap in r²SCAN+rVV10 is typically 20 to 30% too narrow, by our tests."], "caution": "Some of these results are doubtful; see the notes after them.", "values": {"host_band_gap_eV": 1.85, "stable_charges": [1, 0], "transition_levels": [{"charges": "+1/0", "above_valence_band_eV": 1.83, "below_conduction_band_eV": 0.02, "kind": "shallow donor"}]}, "structure": {"cell": {"a": 4.119, "b": 7.26, "c": 6.751}, "sites": [["Cd", "2a", 0, 0.0935, 0], ["Zn", "2a", 0, 0.4228, 0.4973], ["Se", "2a", 0, 0.1042, 0.6106], ["Se", "2a", 0, 0.4351, 0.1325]], "relaxed_in": "r²SCAN+rVV10", "starting_structure": "a calculated one from the Alexandria database"}, "ground_state": {"method": "r²SCAN+rVV10", "program": "our DFT code", "energy_above_hull_meV_per_atom": 17, "magnetic_order": "none"}, "notes_on_the_results": {"notes": ["VASP then ran HSE06 on two of the defect's structures and on the perfect cell, with the atoms held. Those are the states that were stable in r²SCAN or might become so, and the hybrid hasn't tested any other charge. The valence-band top is the perfect cell's highest level, moved by r²SCAN's step from its k-point to the true top, and the gap of 1.8 eV is HSE06's by our DFT code.", "As the Fermi level rises through the gap, the defect's charge goes from +1 to 0. (+1/0) is shallow: no deeper state of its electron was found, and a hydrogen-like model with a calculated band mass of 0.12 free-electron masses binds it by roughly 0.019 eV. No negative state was found to be stable in the gap.", "Counting from the valence-band top, the study from r²SCAN+rVV10's energies, in the same gap, has (+1/0) shallow, about 0.019 eV from the conduction-band bottom by a hydrogen-like model.", "At a charge of +1, it has 4 Se at 2.39 to 2.44 Å, where Zn had 4 Se at 2.44 to 2.48 Å.", "In HSE06 some of the charge is in a band at a charge of 0, so that state is left out.", "At a charge of −1 the extra electrons spread widely from each of the search's usual starting structures that settled in PBEsol, whose conduction band lies too low. So four distorted starting structures were relaxed again at a k-point where that band lies 0.90 eV higher. The lowest structure that kept those electrons localised was relaxed in r²SCAN+rVV10 at the usual k-point, and kept them there too.", "These further numbers aren't settled. A state at a charge of 0 isn't counted, since some of the charge is in a band. If it is counted, then by HSE06's own states, at +1 and 0, (+1/0) lies 0.76 eV inside the conduction band. The energy of so spread an electron depends on the cell. At its one k-point, the perfect crystal's lowest empty level lies 1.12 eV above the conduction-band bottom, and the electron gains up to 0.11 eV by exchange with itself.", "The remaining notes are on the crystal's structure and ground state.", "Another structure of this formula, one built by analogy in space group I-42d, lies 13 meV per atom below the crystal."]}, "run_times": {"this_property": ["Our DFT code, r²SCAN single point, 2 runs (8 atoms): 6 s (54 k-points) and 13 s (180 k-points) on 4 vCPUs (AMD EPYC).", "Our DFT code, r²SCAN single point with band energies, 3 runs (8 atoms): from 7 s (54 k-points, bands at 4 k-points) to 16 s (108 k-points, bands at 4 k-points) on 4 vCPUs (AMD EPYC), summing to 36 s.", "Our DFT code, HSE06 single point (8 atoms, 108 k-points): 83 s on 16 vCPUs (AMD EPYC).", "Our DFT code, r²SCAN DFPT Γ-point phonons, permittivity and Born charges with their ground state (8 atoms, 128 k-points, further k-points of its own for the field's response): 2.5 min on 16 vCPUs (AMD EPYC).", "pydefect, finite-size charge corrections, 12 runs: 2 s each on 4 vCPUs (AMD EPYC), summing to 24 s.", "Its runs, timed or not, include those on the perfect crystal, and the semilocal search for the defect's structures."]}}